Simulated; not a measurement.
{"property": "charge levels of a point defect", "host": "monoclinic ZrO₂", "formula": "ZrO2", "space_group": "P2_1/c", "defect": "Hf on a site of Zr", "symbol": "Hf_Zr", "method": "The defects' values and the gaps are calculated by DFT, and not measured. The main ones are the hybrid HSE06's, with PBE0's and r²SCAN's beside them where those were obtained. The program is the DFT code, a plane-wave PAW code, at 420 eV, with one mean-value k-point in each supercell. In every functional the cell is held at r²SCAN's lattice, and the host's sites and the distances between them are r²SCAN's. At each charge r²SCAN relaxed many starts in the small cell (sites, bonds made or broken, spins and random moves), and the best of those in the main cell. HSE06 then relaxed the best few at the charges that might be stable, with further starts where a carrier might settle on one atom. PBE0, whose gap is wider, relaxed HSE06's lowest states again. Charged cells have Kumagai and Oba's correction (Phys. Rev. B 89, 195205), by our own code, with the static permittivity. Band edges are the perfect crystal's in the same functional, a hybrid's from a coarse mesh plus r²SCAN's change to a fine one, and they aren't shifted to the measured gap. As a check of the size, r²SCAN's lowest structures were relaxed again in the large cell. There is no spin–orbit coupling, dispersion term or vibrational energy. Each run's spin is collinear and fixed. Open shells with no net spin were tried only on dangling bonds in a covalent crystal, or where some moments had turned over by themselves. Holes on separate anions were mostly tried only with parallel spins, so their net spin is undecided.", "known_error": "Against 60 measured levels of pairs, most of them in Si and none a deep one in an oxide, this method's HSE06 missed by 0.09 eV on average and by at most 0.42, so close levels or spins may be in the wrong order, and 14 of the 60 came out metastable or at or beyond a band's edge. Against 18 measured binding energies HSE06 missed by 0.21 eV on average and by at most 0.74, nearly always binding too strongly. Other functionals' values weren't checked against measurements. Levels in wide-gap oxides and nitrides are probably less sure, since they move with the share of exact exchange. The large cell moved about 95% of r²SCAN's levels and bindings by 0.09 eV or less, though it tends to move a layered host's further. Searching 61 defects again, with three times the random moves, found a lower state in HSE06 for 5 of them, by 0.2 to 0.5 eV, and at 7 of 183 stable charges.", "definitions": "Each charge has the lowest sites, shape and spin that were found for it, so a level may join states on unlike sites. Levels are thermodynamic. Stable charges, structures and unlabelled values are HSE06's. A level at or just beyond an edge is of a localised state, and may lie inside the real gap, above all where HSE06's is too narrow. Another functional's values are for the same charges, from its own valence band, and may lie outside its own gap. They're left out where no such state was obtained in it, or its lowest isn't counted. A state isn't counted if a carrier has over 30% of its weight spread on the far half of the atoms, so shallow, hydrogen-like levels are missing, and such a donor or acceptor shows as charged across the gap. Nor is one in which the host breaks down at an extreme charge, by joining its anions with more holes than the parts bring or by further atoms leaving their sites, though most that have a milder charge's shape do count, as do most pairs with v_O at +2. Such states weren't searched in full. A state's energy is its cell's less the perfect cell's, with its electrons exchanged at the valence band's top and no reservoir for its atoms. Its nearest atoms are in Å from its middle. An atom's moment is the spin in its share of the cell, which can be a neighbour's dangling bond's. A small v is a vacancy.", "band_gap_eV": {"HSE06": 5.21, "PBE0": 5.97, "r2SCAN": 4.16}, "stable_charges_in_HSE06": [0], "charge_transition_levels": [], "states": [{"method": "HSE06", "charge": 0, "stable_for_fermi_levels_eV": [0.0, 5.21], "net_spin_μB": 0, "structure": "One Hf lies on a 7-fold site of Zr, with 7 O at 2.05 to 2.26 Å.", "energy_eV": {"HSE06": -11535.662}, "of_which_Kumagai_Oba_correction_eV": 0, "nearest_atoms": ["Hf 0.00 0.00 0.00", "O -1.20 -1.49 0.74", "O -1.71 1.12 -0.30", "O -0.77 -0.67 -1.88", "O 0.67 1.49 1.40", "O 1.56 -1.12 -0.97", "O 1.13 -1.04 1.65", "O 1.10 1.56 -1.22"]}, {"method": "HSE06", "charge": -1, "stable_for_fermi_levels_eV": null, "net_spin_μB": 1, "structure": "One Hf lies on a 7-fold site of Zr, with 7 O at 2.05 to 2.26 Å. Its largest moments, in μB, are 0.27 on Zr.", "energy_eV": {"HSE06": -11530.324}, "of_which_Kumagai_Oba_correction_eV": -0.009}], "search": {"charges_tried": [-2, -1, 0, 1], "r2SCAN_relaxations_in_the_small_cell": 188, "r2SCAN_relaxations_in_the_main_cell": 4, "HSE06_relaxations": 7}, "host_crystal": {"lattice": "relaxed in r²SCAN", "primitive_cell_Å": ["5.1540 0.0000 -0.0098", "0.0000 5.2256 0.0000", "-0.8618 0.0000 5.2606"], "atoms_Å": ["Zr 0.9036 0.2201 1.5249", "Zr 3.3885 5.0055 3.7259", "Zr 3.8195 2.8328 1.0956", "Zr 0.4727 2.3927 4.1552", "O -0.1904 3.8812 2.7459", "O 4.4826 1.3444 2.5049", "O 4.0516 1.2684 5.1352", "O 0.2405 3.9572 0.1156", "O 1.6574 0.8734 3.4432", "O 2.6348 4.3522 1.8076", "O 2.2039 3.4861 4.4379", "O 2.0883 1.7394 0.8129"], "static_permittivity_in_r2SCAN_xx_yy_zz": [22.5, 21.0, 16.8], "supercells": {"small": {"atoms": 72, "nearest_image_Å": 9.6}, "main": {"atoms": 144, "nearest_image_Å": 12.5, "matrix": [[-1, -2, -1], [1, -2, 1], [-2, 1, 1]], "k_point": [0.23, -0.23, 0.208]}, "large": {"atoms": 288, "nearest_image_Å": 16}}}, "notes_on_the_results": {"notes_with_values_in_HSE06_unless_they_name_another_method": ["In HSE06 the host traps a hole by itself, 0.17 eV from the band's edge, so a further one that a defect holds no more than 0.05 eV deeper isn't counted."]}, "run_times": ["search of many r²SCAN relaxations, four at a time, in the small cell, 4 runs (72 atoms): 439 to 1,018 s each on 16 vCPUs (AMD EPYC).", "r²SCAN relaxation, in the main cell, 5 runs: 39 to 116 s each on 8 vCPUs (AMD EPYC).", "HSE06 band edges, in the primitive cell (12 atoms): 15 s on 32 vCPUs (AMD EPYC).", "r²SCAN band edges, in the primitive cell, 2 runs (12 atoms): 4 to 33 s each on 32 vCPUs (AMD EPYC).", "HSE06 relaxation, in the main cell, 8 runs: 7 to 19 s each on one H100.", "r²SCAN relaxation, in the large cell, 2 runs: 4 to 5 s each on one H100.", "PBE0 relaxation, in the main cell, 4 runs: 5 to 15 s each on one H100.", "PBE0 band edges, in the primitive cell (12 atoms): 13 s on 32 vCPUs (AMD EPYC)."]}